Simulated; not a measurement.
{"formula": "VSi2", "space_group": "P6_422", "property": "relaxed structure and ground state", "method": {"name": "r²SCAN", "program": "ABINIT 10.8.3", "in_general": "The crystal is relaxed with density functional theory in ABINIT, a plane-wave PAW code, using r²SCAN, a meta-GGA functional, with spin. DFT starts from a learned potential's guess (PET-MAD or PET-OMat) where that lies near the starting structure, and from the starting structure too where the guess goes far. A few collinear magnetic orders are tried wherever a moment survives, and the relaxation keeps the starting symmetry unless such an order lowers it. All this is at 0 K, for perfectly ordered crystals, without zero-point energy, spin–orbit coupling, a Hubbard U or long-range dispersion forces. ABINIT's PAW files are the JTH set, which was made with PBE."}, "values": {"volume_Å3_per_atom": 12.52, "density_g_per_cm3": 4.73, "formation_energy_eV_per_atom": -0.455, "band_gap_eV": 0.0, "magnetic_order": "none"}, "structure": {"cell": {"a": 4.534, "c": 6.33}, "sites": [["V", "3c", 0.5, 0, 0], ["Si", "6i", 0.1625, 0.325, 0]], "relaxed_in": "r²SCAN", "starting_structure": "a measured one from the Crystallography Open Database", "before_relaxation": {"space_group": "P6_422", "cell": {"a": 4.573, "c": 6.374}, "sites": [["V", "3c", 0.5, 0, 0], ["Si", "6i", 0.1626, 0.3252, 0]]}}, "measured": ["Measured at an unlisted temperature: a = 4.573 Å and c = 6.374 Å (Materials Research Society Symposia Proceedings 646 N4.3.1, 2001; COD 1532198). The relaxed volume is 2.4% smaller. In the measured cell, the relaxed fractional coordinates put every atom within 0.01 Å of its measured place."], "notes_on_the_results": {"notes": ["Relaxed VSi₂: space group P6_422, 9 atoms in the primitive cell, 12.52 Å³ per atom, 4.73 g/cm³", "Neighbours: V has 10 Si (4 at 2.49, 4 at 2.60 and 2 at 2.65 Å) and 4 V at 3.10 Å. Si has 5 Si (2 at 2.47, 1 at 2.55 and 2 at 2.65 Å) and 5 V (2 at 2.49, 2 at 2.60 and 1 at 2.65 Å).", "Formation energy: −0.455 eV per atom, from bcc V (space group Im-3m) and Si (space group Fd-3m).", "Magnetism: no moments. No lower state came from starting with parallel or opposed spins. The first, coarse run had moments, which died in the relaxation.", "Band gap (r²SCAN): none, so it is a metal. The density of states at the Fermi level, averaged over about 0.1 eV, is 0.63 per eV per atom."]}, "run_times": {"this_calculation": ["ABINIT, r²SCAN single point, 14 runs: from 53 s (9 atoms, 245 k-points, light settings) to 27 min (18 atoms, 144 k-points, spin-polarised, light settings) on 16 vCPUs (AMD EPYC), summing to 92 min.", "The learned potential PET-OMat, finite-difference Hessian to precondition DFT's relaxation, 3 runs (9 atoms): 10 to 12 s each on 4 vCPUs (AMD EPYC), summing to 32 s.", "ABINIT, r²SCAN relaxation, 3 runs (9 atoms): from 3.2 min (567 k-points, 2 steps) to 27 min (245 k-points, spin-polarised, 3 steps) on 16 vCPUs (AMD EPYC), summing to 50 min.", "ABINIT, r²SCAN single point with band energies (9 atoms, 567 k-points, bands at 109 k-points): 2.3 min on 16 vCPUs (AMD EPYC).", "Together these used 38 vCPU-hours."]}}